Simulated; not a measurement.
{"formula": "Ag4Au2Sn3", "space_group": "C2/m", "property": "plasma frequency and Fermi velocity", "method": {"name": "r²SCAN", "program": "The DFT code and BoltzTraP2 26.3.1", "known_error": "In our tests on 28 metals, its plasma frequencies missed the measured ones by 13% in the median and were mostly too high, most of all in the magnets Fe and FeSn, at 1.7 and 2.6 times the measured."}, "notes": ["BoltzTraP2 interpolated the bands from 14080 irreducible k-points. The sums over the Fermi surface are at 300 K, without spin–orbit coupling. The plasma frequency is Drude's, unscreened. All electrons are taken to have one mean free path λ, which isn't calculated. Correlations that make electrons heavier are left out."], "structure": {"cell": {"a": 8.443, "b": 4.789, "c": 10.118, "beta": 113.03}, "sites": [["Ag", "4i", 0.0952, 0, 0.7581], ["Ag", "4i", 0.3614, 0, 0.0613], ["Au", "4i", 0.2901, 0, 0.3309], ["Sn", "2a", 0, 0, 0], ["Sn", "4i", 0.3574, 0, 0.6285]], "relaxed_in": "r²SCAN", "starting_structure": "a calculated one from the Alexandria database"}, "values": {"plasma_frequency_eV": 5.68, "rms_fermi_velocity_1e5_m_per_s": 9.5, "resistivity_times_mean_free_path_1e-16_ohm_m2": 15.1, "lowest_plasma_frequency_eV": 5.11, "highest_plasma_frequency_eV": 6.32, "resistivity_times_mean_free_path_along_best_axis_1e-16_ohm_m2": 12.4, "resistivity_times_mean_free_path_along_worst_axis_1e-16_ohm_m2": 18.2}, "ground_state": {"method": "r²SCAN", "program": "dft", "energy_above_hull_meV_per_atom": 48, "magnetic_order": "none"}, "notes_on_the_results": {"notes": ["The plasma frequency is 6.32 eV along b, 5.54 at 7° from the normal to the bc plane and 5.11 at 7° from c, with a root mean square of 5.68. On their own k-mesh, these sums have 0.29 states per eV and atom at the Fermi level.", "The resistivity times λ is 12.4 × 10⁻¹⁶ Ω m² along b, 15.7 at 9° from a and 18.2 at 9° from the normal to the ab plane, with a harmonic mean of 15.1.", "The remaining notes are on the crystal's structure and ground state.", "The crystal's relaxation began in space group P-1 with 9 atoms in the primitive cell, and ended within 0.03 Å of the higher symmetry of space group C2/m."]}, "run_times": {"this_property": ["r²SCAN single point with band energies, 27 runs (9 atoms, 256 k-points): from 13 s (bands at 202 k-points) to 38 s (bands at 1,006 k-points) on 16 vCPUs, summing to 12 min.", "BoltzTraP2, band interpolation and Boltzmann transport, 3 runs (9 atoms, 6 bands): from 12 s (202 irreducible k-points) to 18 s (1,625 irreducible k-points) on 4 vCPUs (Intel Xeon), summing to 42 s.", "BoltzTraP2, band interpolation and Boltzmann transport, 2 runs (9 atoms, 6 bands): 44 s (4,467 irreducible k-points) and 7.9 min (14,080 irreducible k-points) on 32 vCPUs.", "Together these used 7.7 vCPU-hours."]}}